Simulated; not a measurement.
{"formula": "Sr2In3Ga5", "space_group": "P-4m2", "property": "optical response and colour of a metal", "method": {"name": "r²SCAN", "program": "dft", "known_error": "In our tests on 21 metals, its reflectance near 633 nm missed the measured one by 4 percentage points in the median, but by 19 to 28 in copper, TiN and AuAl₂, and in an earlier test by 38 in VN."}, "notes": ["The spectrum is that of independent particles, without local fields or spin–orbit coupling. The free electrons' damping isn't calculated, but taken as 0.1 eV. The transitions between bands are smeared by 0.1 eV, and their lifetimes, which would smooth peaks and dips, are left out.", "A reflectance is a flat surface's at normal incidence, and the colour is that of its mirror reflection in daylight. They and ε are means over polarisations. The film is free-standing and has that mean ε, and the sunlight is AM1.5G. The sphere is far smaller than the wavelength, and a value for a range is a mean over photon energy. The dip is the lowest clear local minimum from 390 to 750 nm, and its place is only rough.", "The lowest plasmon is taken as the first energy at which ε₁ rises through zero with an ε₂ under 2, or under 5 if that zero is sharp. The strongest peak of energy loss can lie far higher. Over 8 eV ε₁ often grazes zero, so the plasmon can be many eV wide, and another zero could have counted. Its energy hasn't been tested against measurement."], "structure": {"cell": {"a": 4.633, "c": 11.249}, "sites": [["Sr", "2g", 0, 0.5, 0.2729], ["In", "1a", 0, 0, 0], ["In", "2g", 0, 0.5, 0.8508], ["Ga", "1b", 0.5, 0.5, 0], ["Ga", "1c", 0.5, 0.5, 0.5], ["Ga", "1d", 0, 0, 0.5], ["Ga", "2g", 0, 0.5, 0.6141]], "relaxed_in": "r²SCAN", "starting_structure": "a calculated one from the Alexandria database"}, "values": {"unscreened_plasma_energy_of_free_electrons_eV": 4.43, "least_unscreened_plasma_energy_over_polarisations_eV": 2.14, "polarisation_of_plasmon_and_onset": "across c", "lowest_plasmon_eV": 11.94, "interband_onset_eV": null, "reflectance_percent": {"450 nm": 62, "550 nm": 58, "633 nm": 61, "650 nm": 61}, "permittivity_at_633_nm": {"ε1": -2.7, "ε2": 26}, "dip_in_reflectance": {"wavelength_nm": 520, "reflectance_percent": 57}, "interband_ε2": {"0.5 eV": 52, "0.75 eV": 36, "1 eV": 27, "1.25 eV": 26, "1.5 eV": 28, "2 eV": 25, "3 eV": 22, "5 eV": 4.0}, "plasmonic_quality_−ε1/ε2_at_633_nm": 0.1, "colour_CIELAB": {"L*": 81, "a*": 3, "b*": -3, "C*": 4}, "sunlight_absorbed_by_an_opaque_piece_percent": 36, "daylight_through_a_10_nm_film_percent": 18, "width_of_hyperbolic_range_eV": 0.0, "absorption_of_a_small_sphere_in_water_um2_per_um3": {"400 to 700 nm": 11, "700 to 1350 nm": 4.2}, "mean_interband_ε2_from_800_to_2500_nm": 32}, "ground_state": {"method": "r²SCAN", "program": "dft", "energy_above_hull_meV_per_atom": 38, "magnetic_order": "none"}, "notes_on_the_results": {"notes": ["The free electrons' plasma energy is 4.43 eV (5.2 across c and 2.1 along c). The plasmon is given for light polarised across c, where the crystal conducts best. With the transitions between bands, the lowest plasmon lies at 11.94 eV, where that polarisation's ε₁ rises through zero and ε₂, with the free electrons' part, is 0.18.", "For light polarised across c, the ε₂ of the transitions between bands is already over 1 at 0.3 eV, the lowest energy that is looked at, so no onset is given. A clear window, in which it stays under 1 just above the plasmon, is looked for only where the plasmon lies under 5 eV.", "At 633 nm, by axis, ε is −6.4 + 22i across c and 4.6 + 34i along c.", "The absorption of a small sphere of it in water has no strong, clear peak between 0.5 and 5 eV, but rises to 102 μm² per μm³ by 5 eV. The sphere's plasmon needs ε₁ near −3.5 and a small ε₂.", "From 0.36 eV to 2.48 eV, ε₁ is negative for one polarisation and positive for another. But to count as hyperbolic it has to be larger in size than ε₂ in both, and no such range is 0.05 eV wide. Within that stretch it comes nearest at 1.01 eV, where ε is −25 + 32i across c and 17 + 22i along c."]}, "run_times": {"this_property": ["r²SCAN single point with independent-particle optics (10 atoms, 256 k-points, 128-point k-mesh for the optics, 142 bands, k·p interpolation between the k-points): 3.4 min on 4 vCPUs (Intel Xeon)."]}}